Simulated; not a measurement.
{"formula": "Fe2AlO4", "space_group": "I-4m2", "property": "shifts of the vibrations at Γ with pressure", "method": {"name": "harmonic modes at Γ, from force constants by displacements in r²SCAN+U, in cells with 1% less and more volume, with the shape and atoms relaxed, in the same magnetic order", "program": "The DFT code, with our own scripts for the modes and their slopes", "known_error": "We haven't tested a magnet's slopes against measurement, but in 14 insulators without moments, half of 62 measured slopes, all under 10 cm⁻¹ per GPa, were met within 0.4."}, "notes": ["A Grüneisen parameter is −d ln ν/d ln V, and a slope is that times the frequency over the bulk modulus, both at zero pressure and 0 K.", "A line whose frequency is imaginary or zero is given no shift.", "In our tests, two codes' Grüneisen parameters differed by up to 0.15 for lines above 170 cm⁻¹, and mostly by up to 0.4 for those from 90 to 150, and none under 90 was compared. For a line near 90 cm⁻¹ that pressure softens fast, they were −5.9 and −4.4.", "Polar modes are taken at their transverse frequencies.", "A negative frequency is an imaginary one.", "Wavevectors q are in the reciprocal axes of the conventional cell.", "The remaining notes are on the crystal's structure and ground state.", "In our tests on oxides, the gap in r²SCAN with a U missed measured ones by 0.5 eV on average, and was about as often too wide as too narrow.", "r²SCAN+U can choose the wrong magnetic order, or give one to a crystal that really has none.", "With a U, an order of the d orbitals can distort a crystal far more than it really does."], "caution": "Some of these results are doubtful; see the notes after them.", "values": {"highest_mode_slope_cm-1_per_GPa": null, "highest_mode_gruneisen_parameter": null, "least_gruneisen_parameter_of_modes_from_50_cm-1": null, "modes": [{"frequency_cm-1": -555, "symmetry": "E", "allowed_in": "Raman and infrared", "gruneisen_parameter": null, "slope_cm-1_per_GPa": null, "kinetic_energy_and_motion": "O 93%"}, {"frequency_cm-1": 71, "symmetry": "B2", "allowed_in": "Raman and infrared", "gruneisen_parameter": null, "slope_cm-1_per_GPa": null, "kinetic_energy_and_motion": "Fe 82%"}, {"frequency_cm-1": 150, "symmetry": "A2", "allowed_in": "neither Raman nor infrared", "gruneisen_parameter": null, "slope_cm-1_per_GPa": null, "kinetic_energy_and_motion": "Fe 93%"}, {"frequency_cm-1": 150, "symmetry": "E", "allowed_in": "Raman and infrared", "gruneisen_parameter": null, "slope_cm-1_per_GPa": null, "kinetic_energy_and_motion": "Fe 92%"}, {"frequency_cm-1": 170, "symmetry": "A1", "allowed_in": "Raman", "gruneisen_parameter": null, "slope_cm-1_per_GPa": null, "kinetic_energy_and_motion": "Fe 97%"}, {"frequency_cm-1": 225, "symmetry": "E", "allowed_in": "Raman and infrared", "gruneisen_parameter": null, "slope_cm-1_per_GPa": null, "kinetic_energy_and_motion": "Fe 72%, Al 16%"}, {"frequency_cm-1": 231, "symmetry": "B1", "allowed_in": "Raman", "gruneisen_parameter": null, "slope_cm-1_per_GPa": null, "kinetic_energy_and_motion": "Fe 97%"}, {"frequency_cm-1": 307, "symmetry": "B2", "allowed_in": "Raman and infrared", "gruneisen_parameter": null, "slope_cm-1_per_GPa": null, "kinetic_energy_and_motion": "O 53%, Al 40%; shifts AlO₄ groups"}, {"frequency_cm-1": 312, "symmetry": "A1", "allowed_in": "Raman", "gruneisen_parameter": null, "slope_cm-1_per_GPa": null, "kinetic_energy_and_motion": "Fe 69%, O 31%"}, {"frequency_cm-1": 312, "symmetry": "E", "allowed_in": "Raman and infrared", "gruneisen_parameter": null, "slope_cm-1_per_GPa": null, "kinetic_energy_and_motion": "O 85%; turns AlO₄ groups"}, {"frequency_cm-1": 316, "symmetry": "A2", "allowed_in": "neither Raman nor infrared", "gruneisen_parameter": null, "slope_cm-1_per_GPa": null, "kinetic_energy_and_motion": "O 100%; turns AlO₄ groups"}, {"frequency_cm-1": 320, "symmetry": "A1", "allowed_in": "Raman", "gruneisen_parameter": null, "slope_cm-1_per_GPa": null, "kinetic_energy_and_motion": "O 71%, Fe 29%; bends AlO₄ groups"}, {"frequency_cm-1": 334, "symmetry": "B1", "allowed_in": "Raman", "gruneisen_parameter": null, "slope_cm-1_per_GPa": null, "kinetic_energy_and_motion": "O 98%; bends AlO₄ groups"}, {"frequency_cm-1": 340, "symmetry": "B2", "allowed_in": "Raman and infrared", "gruneisen_parameter": null, "slope_cm-1_per_GPa": null, "kinetic_energy_and_motion": "O 62%, Fe 26%; stretches Fe–O"}, {"frequency_cm-1": 343, "symmetry": "E", "allowed_in": "Raman and infrared", "gruneisen_parameter": null, "slope_cm-1_per_GPa": null, "kinetic_energy_and_motion": "O 70%, Fe 24%; stretches Fe–O"}, {"frequency_cm-1": 367, "symmetry": "E", "allowed_in": "Raman and infrared", "gruneisen_parameter": null, "slope_cm-1_per_GPa": null, "kinetic_energy_and_motion": "O 59%, Al 32%"}, {"frequency_cm-1": 371, "symmetry": "A2", "allowed_in": "neither Raman nor infrared", "gruneisen_parameter": null, "slope_cm-1_per_GPa": null, "kinetic_energy_and_motion": "O 93%; turns AlO₄ groups"}, {"frequency_cm-1": 396, "symmetry": "E", "allowed_in": "Raman and infrared", "gruneisen_parameter": null, "slope_cm-1_per_GPa": null, "kinetic_energy_and_motion": "O 91%; turns AlO₄ groups"}, {"frequency_cm-1": 436, "symmetry": "B2", "allowed_in": "Raman and infrared", "gruneisen_parameter": null, "slope_cm-1_per_GPa": null, "kinetic_energy_and_motion": "Al 44%, Fe 30%, O 27%; bends AlO₄ groups"}, {"frequency_cm-1": 452, "symmetry": "E", "allowed_in": "Raman and infrared", "gruneisen_parameter": null, "slope_cm-1_per_GPa": null, "kinetic_energy_and_motion": "Al 40%, Fe 37%, O 23%"}, {"frequency_cm-1": 481, "symmetry": "B1", "allowed_in": "Raman", "gruneisen_parameter": null, "slope_cm-1_per_GPa": null, "kinetic_energy_and_motion": "O 99%; bends AlO₄ groups"}, {"frequency_cm-1": 499, "symmetry": "A1", "allowed_in": "Raman", "gruneisen_parameter": null, "slope_cm-1_per_GPa": null, "kinetic_energy_and_motion": "O 98%; bends AlO₄ groups"}, {"frequency_cm-1": 544, "symmetry": "B2", "allowed_in": "Raman and infrared", "gruneisen_parameter": null, "slope_cm-1_per_GPa": null, "kinetic_energy_and_motion": "O 88%; bends AlO₄ groups"}, {"frequency_cm-1": 622, "symmetry": "E", "allowed_in": "Raman and infrared", "gruneisen_parameter": null, "slope_cm-1_per_GPa": null, "kinetic_energy_and_motion": "O 59%, Al 41%; stretches Al–O antisymmetrically"}, {"frequency_cm-1": 645, "symmetry": "B2", "allowed_in": "Raman and infrared", "gruneisen_parameter": null, "slope_cm-1_per_GPa": null, "kinetic_energy_and_motion": "O 64%, Al 36%; stretches Al–O antisymmetrically"}, {"frequency_cm-1": 667, "symmetry": "E", "allowed_in": "Raman and infrared", "gruneisen_parameter": null, "slope_cm-1_per_GPa": null, "kinetic_energy_and_motion": "O 70%, Al 30%; stretches Al–O antisymmetrically"}, {"frequency_cm-1": 672, "symmetry": "B2", "allowed_in": "Raman and infrared", "gruneisen_parameter": null, "slope_cm-1_per_GPa": null, "kinetic_energy_and_motion": "O 66%, Al 33%; stretches Al–O antisymmetrically"}, {"frequency_cm-1": 693, "symmetry": "A1", "allowed_in": "Raman", "gruneisen_parameter": null, "slope_cm-1_per_GPa": null, "kinetic_energy_and_motion": "O 97%; stretches Al–O symmetrically"}, {"frequency_cm-1": 738, "symmetry": "A1", "allowed_in": "Raman", "gruneisen_parameter": null, "slope_cm-1_per_GPa": null, "kinetic_energy_and_motion": "O 100%; stretches Al–O symmetrically"}], "bulk_modulus_GPa": 208, "percent_change_of_axes_for_1_percent_of_volume": {"a": 0.36, "c": 0.28}}, "structure": {"cell": {"a": 5.88, "c": 8.252}, "sites": [["Fe", "8i", 0.2445, 0, 0.3742], ["Al", "2a", 0, 0, 0], ["Al", "2c", 0, 0.5, 0.25], ["O", "8i", 0.2482, 0, 0.1271], ["O", "8i", 0.2542, 0, 0.6231]], "relaxed_in": "r²SCAN+U (U = 2.5 eV on Fe)", "starting_structure": "a calculated one from the Materials Project"}, "ground_state": {"method": "r²SCAN+U", "program": "dft", "energy_above_hull_meV_per_atom": 63, "magnetic_order": "antiferromagnetic", "kind_of_order_is_decided_in_this_method": false}, "notes_on_the_results": {"notes": ["In frozen waves, with the same functional and other k-points, the mode nearest to the one at 555i cm⁻¹ lies at 453i, so that frequency is doubtful.", "In frozen waves, with the same functional and other k-points, the mode nearest to the one at 71 cm⁻¹ lies at 145, so that frequency is doubtful.", "In frozen waves, with the same functional and other k-points, the mode nearest to the one at 170 cm⁻¹ lies at 151, so that frequency is doubtful.", "In frozen waves, with the same functional and other k-points, the mode nearest to the one at 544 cm⁻¹ lies at 515, so that frequency is doubtful.", "An imaginary frequency means that in r²SCAN+U the crystal would distort along that vibration. Moving the atoms along the vibration at 555i cm⁻¹ would lower the space group to Cm or C2, or further, depending on how its components are combined.", "No shift counts as a value, since the structure is unstable as calculated.", "Its harmonic spectrum, by frozen waves, has a mode of 692i cm⁻¹ at the zone-boundary point q = (0, 0, 1), so the crystal may distort at 0 K, and all of this is for the undistorted structure. With a Hubbard U, so large an imaginary mode probably means that the electrons' calculated state is itself unstable, or nearly so, to an order of charges or orbitals that its cell or symmetry leaves out. It then doesn't show that the real crystal distorts. The numbers here are for that same state, and may be far off.", "The remaining notes are on the crystal's structure and ground state.", "The crystal's structure is within 0.1 Å of space group Fd-3m.", "The crystal's relaxation began in space group Fd-3m with 14 atoms in the primitive cell, and didn't keep that symmetry.", "Another structure of this formula, one from the Materials Project in space group Imma, which starts out like the crystal and relaxes to a lower minimum, lies 6 meV per atom below the crystal.", "Against the structure on which the magnetic orders were first compared, the lowest one's relaxation shifts atoms by up to 0.04 Å."]}, "run_times": {"this_property": ["r²SCAN+U relaxation in a fixed cell, 5 runs (28 atoms, 150 k-points, spin-polarised): from 17 s (1 step) to 38 s (4 steps) on 16 vCPUs (AMD EPYC), summing to 2.2 min.", "r²SCAN+U finite-difference Γ-point phonons with their ground state, 3 runs (28 atoms, 150 k-points, spin-polarised): 20 to 21 min each on 16 vCPUs (AMD EPYC), summing to 60 min.", "Together these used 17 vCPU-hours."]}}